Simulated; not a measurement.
{"material": "amorphous Zr₀.₉Ti₀.₁O₂ on 4H-SiC", "family": "amorphous insulators on GaN and silicon carbide", "design": {"channel": "4H-SiC", "host": "Zr", "guest": "Ti", "share": 0.1, "nitrogen": 0}, "what": "one periodic stack of amorphous Zr₀.₉Ti₀.₁O₂ and 4H-SiC(0001), with two interfaces", "formula": "Ti3Zr28C120H24O74Si120", "method": "Quenched from the melt with the learned potential PET-MAD, and partly relaxed in r²SCAN with the channel's inner planes held. The barriers use this stack's line-up, HSE06 edges for the channel, and dielectric-dependent PBE0 edges for the vibrating glass. The channel is two mirrored halves, whose backs are capped with hydrogen and face each other across a gap.", "check_against_measurements": {"summary": "Barriers for holes were compared with 18 photoemission values from three groups, mostly of simple oxides on GaN. A change of insulator within one group's values was 0.63 eV off, against 1.03 eV for predicting no change, but among the metal oxides alone it was hardly better than predicting no change. Barriers for electrons failed the same check (1.6 eV off, no better than no change), and oxynitrides, the interface's own dipole and the other properties are unchecked.", "properties": {"barrier for holes": {"bar": "missed, with an error in a change of 0.63 eV, where 0.5 was allowed and predicting no change gives 1.03", "least_change_taken_as_resolved": "0.65 eV"}}, "failed": {"barrier for electrons": "an error in a change of 1.63 eV, against a bar of 0.50 and 1.60 for predicting no change"}}, "known_limit": "Against 12 measured cases on GaN and SiC, ten of this method's conduction edges were within about 0.8 eV, as often high as low. MgO's was about 3 eV too low, and that of an oxide of Al and Ti 1.5 eV too high. So a change in the barrier for electrons between insulators was no better than predicting none.", "caveats": ["By our own rule, a cell is partly crystallised if its cations' strongest Bragg peak is over half a perfect crystal's. Glassy ones have 0.15 to 0.4 of it, and some lie between.", "The hybrid's gaps of these glasses can miss those of real films by about 2 eV either way. Silica's is 9.9 eV against a measured 8.9 (Afanas'ev and Stesmans, 2000), and MgO's barriers on GaN are 2.3 eV for holes and 0.1 for electrons, against a measured 1.2 and 2.8 (Supardan and colleagues, 2019)."], "quench_ps": 13.8, "partly_crystallised": false, "strongest_bragg_peak_of_the_cations": 0.337, "barriers_ev": {"electrons": 0.365, "holes": 2.024}, "r2scan_gap_at_one_k_point_ev": 1.601, "largest_force_left_ev_angstrom": 0.096, "structure_from_learned_potential": {"lattice_angstrom": [[9.228, 5.328, 0.0], [-9.228, 5.328, 0.0], [0.0, 0.0, 43.521]], "sites_fractional": [["Si", 0.9961, 0.5023, 0.6302], ["Si", 0.1664, 0.8356, 0.6295], ["Si", 0.9971, 0.9991, 0.632], ["Si", 0.1679, 0.3414, 0.6314], ["Si", 0.3336, 0.6681, 0.6299], ["Si", 0.3305, 0.1657, 0.6292], ["Si", 0.4979, 0.4997, 0.6298], ["Si", 0.6612, 0.8319, 0.6295], ["Si", 0.4988, 0.0003, 0.6319], ["Si", 0.6671, 0.3379, 0.6292], ["Si", 0.8298, 0.667, 0.6287], ["Si", 0.8401, 0.1756, 0.6337], ["C", 0.1654, 0.6678, 0.6163], ["C", 0.3336, 0.0008, 0.6154], ["C", 0.1628, 0.1681, 0.6172], ["C", 0.3337, 0.5019, 0.6151], ["C", 0.4983, 0.8355, 0.6154], ["C", 0.4973, 0.333, 0.615], ["C", 0.6639, 0.6668, 0.6149], ["C", 0.8322, 0.0024, 0.6178], ["C", 0.6684, 0.1682, 0.6176], ["C", 0.8331, 0.5032, 0.6145], ["C", 0.9985, 0.8352, 0.6156], ["C", 0.001, 0.3381, 0.6159], ["Si", 0.1663, 0.6665, 0.5723], ["Si", 0.3338, 0.0002, 0.572], ["Si", 0.1654, 0.1668, 0.5727], ["Si", 0.3332, 0.5001, 0.572], ["Si", 0.4997, 0.8339, 0.5721], ["Si", 0.4993, 0.3332, 0.5718], ["Si", 0.6658, 0.6664, 0.5717], ["Si", 0.8335, 0.0011, 0.573], ["Si", 0.6672, 0.1665, 0.5731], ["Si", 0.8335, 0.5004, 0.5716], ["Si", 0.9998, 0.8341, 0.572], ["Si", 1.0, 0.334, 0.5725], ["C", 0.1667, 0.5, 0.5575], ["C", 0.3333, 0.8333, 0.5575], ["C", 0.1667, 1.0, 0.5575], ["C", 0.3333, 0.3333, 0.5575], ["C", 0.5, 0.6667, 0.5575], ["C", 0.5, 0.1667, 0.5575], ["C", 0.6667, 0.5, 0.5575], ["C", 0.8333, 0.8333, 0.5575], ["C", 0.6667, 1.0, 0.5575], ["C", 0.8333, 0.3333, 0.5575], ["C", 0.0, 0.6667, 0.5575], ["C", 0.0, 0.1667, 0.5575], ["Si", 0.1667, 0.5, 0.514], ["Si", 0.3333, 0.8333, 0.514], ["Si", 0.1667, 1.0, 0.514], ["Si", 0.3333, 0.3333, 0.514], ["Si", 0.5, 0.6667, 0.514], ["Si", 0.5, 0.1667, 0.514], ["Si", 0.6667, 0.5, 0.514], ["Si", 0.8333, 0.8333, 0.514], ["Si", 0.6667, 1.0, 0.514], ["Si", 0.8333, 0.3333, 0.514], ["Si", 0.0, 0.6667, 0.514], ["Si", 0.0, 0.1667, 0.514], ["C", 0.1667, 0.6667, 0.4995], ["C", 0.3333, 0.0, 0.4995], ["C", 0.1667, 0.1667, 0.4995], ["C", 0.3333, 0.5, 0.4995], ["C", 0.5, 0.8333, 0.4995], ["C", 0.5, 0.3333, 0.4995], ["C", 0.6667, 0.6667, 0.4995], ["C", 0.8333, 0.0, 0.4995], ["C", 0.6667, 0.1667, 0.4995], ["C", 0.8333, 0.5, 0.4995], ["C", 0.0, 0.8333, 0.4995], ["C", 0.0, 0.3333, 0.4995], ["Si", 0.1667, 0.6667, 0.4561], ["Si", 0.3333, 0.0, 0.4561], ["Si", 0.1667, 0.1667, 0.4561], ["Si", 0.3333, 0.5, 0.4561], ["Si", 0.5, 0.8333, 0.4561], ["Si", 0.5, 0.3333, 0.4561], ["Si", 0.6667, 0.6667, 0.4561], ["Si", 0.8333, 0.0, 0.4561], ["Si", 0.6667, 0.1667, 0.4561], ["Si", 0.8333, 0.5, 0.4561], ["Si", 0.0, 0.8333, 0.4561], ["Si", 0.0, 0.3333, 0.4561], ["C", 1.0, 0.5, 0.4418], ["C", 0.1667, 0.8333, 0.4418], ["C", 0.0, 0.0, 0.4418], ["C", 0.1667, 0.3333, 0.4418], ["C", 0.3333, 0.6667, 0.4418], ["C", 0.3333, 0.1667, 0.4418], ["C", 0.5, 0.5, 0.4418], ["C", 0.6667, 0.8333, 0.4418], ["C", 0.5, 1.0, 0.4418], ["C", 0.6667, 0.3333, 0.4418], ["C", 0.8333, 0.6667, 0.4418], ["C", 0.8333, 0.1667, 0.4418], ["Si", 1.0, 0.5, 0.3983], ["Si", 0.1667, 0.8333, 0.3983], ["Si", 0.0, 0.0, 0.3983], ["Si", 0.1667, 0.3333, 0.3983], ["Si", 0.3333, 0.6667, 0.3983], ["Si", 0.3333, 0.1667, 0.3983], ["Si", 0.5, 0.5, 0.3983], ["Si", 0.6667, 0.8333, 0.3983], ["Si", 0.5, 1.0, 0.3983], ["Si", 0.6667, 0.3333, 0.3983], ["Si", 0.8333, 0.6667, 0.3983], ["Si", 0.8333, 0.1667, 0.3983], ["C", 0.1667, 0.6667, 0.3838], ["C", 0.3333, 0.0, 0.3838], ["C", 0.1667, 0.1667, 0.3838], ["C", 0.3333, 0.5, 0.3838], ["C", 0.5, 0.8333, 0.3838], ["C", 0.5, 0.3333, 0.3838], ["C", 0.6667, 0.6667, 0.3838], ["C", 0.8333, 0.0, 0.3838], ["C", 0.6667, 0.1667, 0.3838], ["C", 0.8333, 0.5, 0.3838], ["C", 0.0, 0.8333, 0.3838], ["C", 0.0, 0.3333, 0.3838], ["H", 0.1667, 0.6667, 0.3592], ["H", 0.3333, 0.0, 0.3592], ["H", 0.1667, 0.1667, 0.3592], ["H", 0.3333, 0.5, 0.3592], ["H", 0.5, 0.8333, 0.3592], ["H", 0.5, 0.3333, 0.3592], ["H", 0.6667, 0.6667, 0.3592], ["H", 0.8333, 0.0, 0.3592], ["H", 0.6667, 0.1667, 0.3592], ["H", 0.8333, 0.5, 0.3592], ["H", 0.0, 0.8333, 0.3592], ["H", 0.0, 0.3333, 0.3592], ["Si", 0.0004, 0.5033, 0.0009], ["Si", 0.1658, 0.8325, 0.9994], ["Si", 0.0047, 0.0105, 0.9995], ["Si", 0.1734, 0.3385, 0.9997], ["Si", 0.3343, 0.6688, 0.0018], ["Si", 0.3325, 0.1696, 0.9981], ["Si", 0.5043, 0.5075, 0.9993], ["Si", 0.674, 0.8363, 0.9999], ["Si", 0.5013, 0.0008, 0.0002], ["Si", 0.667, 0.3332, 0.9995], ["Si", 0.8377, 0.6682, 0.0013], ["Si", 0.8343, 0.1734, 0.0004], ["C", 0.1678, 0.6692, 0.0153], ["C", 0.3332, 0.002, 0.0132], ["C", 0.1701, 0.1715, 0.0146], ["C", 0.3371, 0.5036, 0.0147], ["C", 0.5047, 0.8349, 0.0142], ["C", 0.5005, 0.3367, 0.0126], ["C", 0.6708, 0.6696, 0.0145], ["C", 0.8358, 0.0053, 0.0141], ["C", 0.6665, 0.168, 0.0148], ["C", 0.8326, 0.4999, 0.0152], ["C", 0.0028, 0.8394, 0.0136], ["C", 0.0042, 0.3369, 0.0138], ["Si", 0.1667, 0.6672, 0.0582], ["Si", 0.333, 0.0005, 0.0572], ["Si", 0.1674, 0.1674, 0.0578], ["Si", 0.3339, 0.5002, 0.058], ["Si", 0.5012, 0.8338, 0.0578], ["Si", 0.4998, 0.3338, 0.057], ["Si", 0.6671, 0.667, 0.0579], ["Si", 0.8337, 0.0009, 0.0577], ["Si", 0.6665, 0.1669, 0.0579], ["Si", 0.8328, 0.4996, 0.0581], ["Si", 0.0009, 0.8349, 0.0575], ["Si", 0.0009, 0.3338, 0.0576], ["C", 0.1667, 0.5, 0.0722], ["C", 0.3333, 0.8333, 0.0722], ["C", 0.1667, 1.0, 0.0722], ["C", 0.3333, 0.3333, 0.0722], ["C", 0.5, 0.6667, 0.0722], ["C", 0.5, 0.1667, 0.0722], ["C", 0.6667, 0.5, 0.0722], ["C", 0.8333, 0.8333, 0.0722], ["C", 0.6667, 1.0, 0.0722], ["C", 0.8333, 0.3333, 0.0722], ["C", 0.0, 0.6667, 0.0722], ["C", 0.0, 0.1667, 0.0722], ["Si", 0.1667, 0.5, 0.1157], ["Si", 0.3333, 0.8333, 0.1157], ["Si", 0.1667, 1.0, 0.1157], ["Si", 0.3333, 0.3333, 0.1157], ["Si", 0.5, 0.6667, 0.1157], ["Si", 0.5, 0.1667, 0.1157], ["Si", 0.6667, 0.5, 0.1157], ["Si", 0.8333, 0.8333, 0.1157], ["Si", 0.6667, 1.0, 0.1157], ["Si", 0.8333, 0.3333, 0.1157], ["Si", 0.0, 0.6667, 0.1157], ["Si", 0.0, 0.1667, 0.1157], ["C", 0.1667, 0.6667, 0.1302], ["C", 0.3333, 0.0, 0.1302], ["C", 0.1667, 0.1667, 0.1302], ["C", 0.3333, 0.5, 0.1302], ["C", 0.5, 0.8333, 0.1302], ["C", 0.5, 0.3333, 0.1302], ["C", 0.6667, 0.6667, 0.1302], ["C", 0.8333, 0.0, 0.1302], ["C", 0.6667, 0.1667, 0.1302], ["C", 0.8333, 0.5, 0.1302], ["C", 0.0, 0.8333, 0.1302], ["C", 0.0, 0.3333, 0.1302], ["Si", 0.1667, 0.6667, 0.1736], ["Si", 0.3333, 0.0, 0.1736], ["Si", 0.1667, 0.1667, 0.1736], ["Si", 0.3333, 0.5, 0.1736], ["Si", 0.5, 0.8333, 0.1736], ["Si", 0.5, 0.3333, 0.1736], ["Si", 0.6667, 0.6667, 0.1736], ["Si", 0.8333, 0.0, 0.1736], ["Si", 0.6667, 0.1667, 0.1736], ["Si", 0.8333, 0.5, 0.1736], ["Si", 0.0, 0.8333, 0.1736], ["Si", 0.0, 0.3333, 0.1736], ["C", 1.0, 0.5, 0.1879], ["C", 0.1667, 0.8333, 0.1879], ["C", 0.0, 0.0, 0.1879], ["C", 0.1667, 0.3333, 0.1879], ["C", 0.3333, 0.6667, 0.1879], ["C", 0.3333, 0.1667, 0.1879], ["C", 0.5, 0.5, 0.1879], ["C", 0.6667, 0.8333, 0.1879], ["C", 0.5, 1.0, 0.1879], ["C", 0.6667, 0.3333, 0.1879], ["C", 0.8333, 0.6667, 0.1879], ["C", 0.8333, 0.1667, 0.1879], ["Si", 1.0, 0.5, 0.2314], ["Si", 0.1667, 0.8333, 0.2314], ["Si", 0.0, 0.0, 0.2314], ["Si", 0.1667, 0.3333, 0.2314], ["Si", 0.3333, 0.6667, 0.2314], ["Si", 0.3333, 0.1667, 0.2314], ["Si", 0.5, 0.5, 0.2314], ["Si", 0.6667, 0.8333, 0.2314], ["Si", 0.5, 1.0, 0.2314], ["Si", 0.6667, 0.3333, 0.2314], ["Si", 0.8333, 0.6667, 0.2314], ["Si", 0.8333, 0.1667, 0.2314], ["C", 0.1667, 0.6667, 0.2459], ["C", 0.3333, 0.0, 0.2459], ["C", 0.1667, 0.1667, 0.2459], ["C", 0.3333, 0.5, 0.2459], ["C", 0.5, 0.8333, 0.2459], ["C", 0.5, 0.3333, 0.2459], ["C", 0.6667, 0.6667, 0.2459], ["C", 0.8333, 0.0, 0.2459], ["C", 0.6667, 0.1667, 0.2459], ["C", 0.8333, 0.5, 0.2459], ["C", 0.0, 0.8333, 0.2459], ["C", 0.0, 0.3333, 0.2459], ["H", 0.1667, 0.6667, 0.2705], ["H", 0.3333, 0.0, 0.2705], ["H", 0.1667, 0.1667, 0.2705], ["H", 0.3333, 0.5, 0.2705], ["H", 0.5, 0.8333, 0.2705], ["H", 0.5, 0.3333, 0.2705], ["H", 0.6667, 0.6667, 0.2705], ["H", 0.8333, 0.0, 0.2705], ["H", 0.6667, 0.1667, 0.2705], ["H", 0.8333, 0.5, 0.2705], ["H", 0.0, 0.8333, 0.2705], ["H", 0.0, 0.3333, 0.2705], ["O", 0.4574, 0.7697, 0.9113], ["O", 0.5434, 0.563, 0.9017], ["Zr", 0.949, 0.1318, 0.7532], ["Zr", 0.4996, 0.3082, 0.6946], ["O", 0.2814, 0.1918, 0.8075], ["Zr", 0.1219, 0.9717, 0.8062], ["O", 0.1978, 0.3497, 0.9618], ["O", 0.9314, 0.4158, 0.9068], ["O", 0.9312, 0.7776, 0.9058], ["O", 0.9478, 0.8405, 0.8321], ["O", 0.4759, 0.4409, 0.8394], ["O", 0.1217, 0.2421, 0.7265], ["O", 0.624, 0.682, 0.7273], ["O", 0.873, 0.2023, 0.6707], ["Zr", 0.6022, 0.5173, 0.7592], ["O", 0.9897, 0.5095, 0.9641], ["O", 0.6525, 0.8147, 0.6673], ["O", 0.6194, 0.6901, 0.7889], ["O", 0.3242, 0.1213, 0.7227], ["O", 0.0469, 0.244, 0.7918], ["Zr", 0.2866, 0.2435, 0.7563], ["Zr", 0.38, 0.5637, 0.9294], ["O", 0.3312, 0.6691, 0.9639], ["Zr", 0.2003, 0.6707, 0.7518], ["Zr", 0.3348, 0.8435, 0.9343], ["O", 0.3779, 0.7294, 0.7888], ["O", 0.3831, 0.4471, 0.778], ["O", 0.0896, 0.0353, 0.7639], ["Zr", 0.1087, 0.4829, 0.8746], ["O", 0.4275, 0.4128, 0.7233], ["Zr", 0.7254, 0.6801, 0.9282], ["O", 0.0093, 0.0405, 0.9619], ["O", 0.8793, 0.2676, 0.7366], ["O", 0.3146, 0.172, 0.9605], ["O", 0.8239, 0.6681, 0.6667], ["Zr", 0.6901, 0.2691, 0.7557], ["Zr", 0.8909, 0.4782, 0.8129], ["O", 0.981, 0.5024, 0.6686], ["O", 0.3115, 0.2239, 0.8823], ["O", 0.7866, 0.519, 0.8481], ["Zr", 0.7955, 0.8208, 0.697], ["O", 0.5767, 0.2488, 0.8869], ["Zr", 0.828, 0.0264, 0.9343], ["Zr", 0.4277, 0.5837, 0.813], ["O", 0.068, 0.5722, 0.7868], ["O", 0.2204, 0.8654, 0.7922], ["Zr", 0.1488, 0.9579, 0.7003], ["O", 0.0069, 0.5549, 0.7243], ["Zr", 0.4569, 0.9789, 0.7151], ["O", 0.4778, 0.9863, 0.8576], ["O", 0.1508, 0.6535, 0.8481], ["O", 0.6979, 0.0806, 0.9085], ["Zr", 0.1942, 0.2056, 0.9292], ["Zr", 0.613, 0.4459, 0.8718], ["Zr", 0.7279, 0.2831, 0.9216], ["O", 0.7, 0.8387, 0.9615], ["Zr", 0.9307, 0.9268, 0.8701], ["O", 0.2288, 0.5265, 0.7253], ["Zr", 0.4143, 0.5934, 0.7007], ["O", 0.4887, 0.9893, 0.6694], ["O", 0.8461, 0.6681, 0.9637], ["O", 0.5133, 0.5353, 0.9613], ["O", 0.577, 0.0314, 0.7571], ["O", 0.4564, 0.7888, 0.7265], ["O", 0.99, 0.9795, 0.6712], ["O", 0.0649, 0.1234, 0.8459], ["O", 0.1747, 0.3669, 0.6688], ["O", 0.4933, 0.493, 0.6679], ["O", 0.762, 0.488, 0.7803], ["Ti", 0.3792, 0.0827, 0.8755], ["O", 0.171, 0.6605, 0.9099], ["O", 0.6644, 0.3168, 0.9623], ["O", 0.7496, 0.5032, 0.9144], ["O", 0.4902, 0.9848, 0.963], ["O", 0.4607, 0.7406, 0.846], ["O", 0.7151, 0.4761, 0.7214], ["O", 0.8289, 0.1783, 0.9624], ["O", 0.7842, 0.0065, 0.7882], ["O", 0.1593, 0.8105, 0.9615], ["O", 0.5088, 0.2919, 0.7645], ["O", 0.2224, 0.4077, 0.9051], ["Zr", 0.6179, 0.8541, 0.7609], ["Zr", 0.0284, 0.3678, 0.6997], ["O", 0.9507, 0.7771, 0.7161], ["O", 0.7808, 0.2635, 0.7994], ["O", 0.0047, 0.0951, 0.9063], ["O", 0.3148, 0.9934, 0.9104], ["Zr", 0.8898, 0.1662, 0.8212], ["Ti", 0.2609, 0.2771, 0.8427], ["Ti", 0.8864, 0.5798, 0.6996], ["O", 0.5925, 0.1969, 0.714], ["O", 0.2403, 0.8523, 0.7267], ["O", 0.327, 0.1596, 0.6672], ["O", 0.6697, 0.3616, 0.6659], ["Zr", 0.312, 0.8193, 0.8276], ["O", 0.7916, 0.9544, 0.7295], ["O", 0.7843, 0.9877, 0.8522], ["O", 0.3428, 0.667, 0.6672], ["Zr", 0.9804, 0.6207, 0.9281], ["O", 0.944, 0.3534, 0.8469], ["Zr", 0.594, 0.8976, 0.875], ["O", 0.239, 0.9712, 0.8475], ["O", 0.7431, 0.8537, 0.9017], ["O", 0.234, 0.4348, 0.8415], ["O", 0.1661, 0.8454, 0.6671]]}, "structure_after_r2scan": {"lattice_angstrom": [[9.228, 5.328, 0.0], [-9.228, 5.328, 0.0], [0.0, 0.0, 43.521]], "sites_fractional": [["Si", 0.9959, 0.4996, 0.6298], ["Si", 0.1663, 0.8339, 0.629], ["Si", 0.9963, 0.9957, 0.6319], ["Si", 0.1678, 0.3394, 0.6313], ["Si", 0.3342, 0.666, 0.6298], ["Si", 0.331, 0.1646, 0.6289], ["Si", 0.4977, 0.4976, 0.6296], ["Si", 0.6623, 0.8308, 0.6289], ["Si", 0.4977, 0.9975, 0.6314], ["Si", 0.6668, 0.3356, 0.629], ["Si", 0.8295, 0.6642, 0.6281], ["Si", 0.8392, 0.1722, 0.6329], ["C", 0.1657, 0.666, 0.6163], ["C", 0.3332, 0.9994, 0.6151], ["C", 0.1625, 0.1662, 0.6174], ["C", 0.3335, 0.4999, 0.615], ["C", 0.4985, 0.8338, 0.6152], ["C", 0.4978, 0.3318, 0.6148], ["C", 0.6637, 0.665, 0.6147], ["C", 0.8327, 0.0007, 0.6173], ["C", 0.6676, 0.1661, 0.6175], ["C", 0.8326, 0.5005, 0.6143], ["C", 0.9982, 0.8327, 0.6154], ["C", 0.0008, 0.3357, 0.6157], ["Si", 0.1664, 0.6662, 0.5723], ["Si", 0.3338, 0.9998, 0.5719], ["Si", 0.1652, 0.1664, 0.5728], ["Si", 0.3332, 0.4997, 0.572], ["Si", 0.4997, 0.8336, 0.572], ["Si", 0.4994, 0.333, 0.5718], ["Si", 0.6657, 0.6659, 0.5716], ["Si", 0.8337, 0.0007, 0.5728], ["Si", 0.667, 0.1661, 0.573], ["Si", 0.8334, 0.5, 0.5715], ["Si", 0.9997, 0.8336, 0.572], ["Si", 0.0001, 0.3337, 0.5723], ["C", 0.1667, 0.5, 0.5575], ["C", 0.3333, 0.8333, 0.5575], ["C", 0.1667, 1.0, 0.5575], ["C", 0.3333, 0.3333, 0.5575], ["C", 0.5, 0.6667, 0.5575], ["C", 0.5, 0.1667, 0.5575], ["C", 0.6667, 0.5, 0.5575], ["C", 0.8333, 0.8333, 0.5575], ["C", 0.6667, 1.0, 0.5575], ["C", 0.8333, 0.3333, 0.5575], ["C", 0.0, 0.6667, 0.5575], ["C", 0.0, 0.1667, 0.5575], ["Si", 0.1667, 0.5, 0.514], ["Si", 0.3333, 0.8333, 0.514], ["Si", 0.1667, 1.0, 0.514], ["Si", 0.3333, 0.3333, 0.514], ["Si", 0.5, 0.6667, 0.514], ["Si", 0.5, 0.1667, 0.514], ["Si", 0.6667, 0.5, 0.514], ["Si", 0.8333, 0.8333, 0.514], ["Si", 0.6667, 1.0, 0.514], ["Si", 0.8333, 0.3333, 0.514], ["Si", 0.0, 0.6667, 0.514], ["Si", 0.0, 0.1667, 0.514], ["C", 0.1667, 0.6667, 0.4995], ["C", 0.3333, 0.0, 0.4995], ["C", 0.1667, 0.1667, 0.4995], ["C", 0.3333, 0.5, 0.4995], ["C", 0.5, 0.8333, 0.4995], ["C", 0.5, 0.3333, 0.4995], ["C", 0.6667, 0.6667, 0.4995], ["C", 0.8333, 0.0, 0.4995], ["C", 0.6667, 0.1667, 0.4995], ["C", 0.8333, 0.5, 0.4995], ["C", 0.0, 0.8333, 0.4995], ["C", 0.0, 0.3333, 0.4995], ["Si", 0.1667, 0.6667, 0.4561], ["Si", 0.3333, 0.0, 0.4561], ["Si", 0.1667, 0.1667, 0.4561], ["Si", 0.3333, 0.5, 0.4561], ["Si", 0.5, 0.8333, 0.4561], ["Si", 0.5, 0.3333, 0.4561], ["Si", 0.6667, 0.6667, 0.4561], ["Si", 0.8333, 0.0, 0.4561], ["Si", 0.6667, 0.1667, 0.4561], ["Si", 0.8333, 0.5, 0.4561], ["Si", 0.0, 0.8333, 0.4561], ["Si", 0.0, 0.3333, 0.4561], ["C", 1.0, 0.5, 0.4418], ["C", 0.1667, 0.8333, 0.4418], ["C", 0.0, 0.0, 0.4418], ["C", 0.1667, 0.3333, 0.4418], ["C", 0.3333, 0.6667, 0.4418], ["C", 0.3333, 0.1667, 0.4418], ["C", 0.5, 0.5, 0.4418], ["C", 0.6667, 0.8333, 0.4418], ["C", 0.5, 1.0, 0.4418], ["C", 0.6667, 0.3333, 0.4418], ["C", 0.8333, 0.6667, 0.4418], ["C", 0.8333, 0.1667, 0.4418], ["Si", 1.0, 0.5, 0.3983], ["Si", 0.1667, 0.8333, 0.3983], ["Si", 0.0, 0.0, 0.3983], ["Si", 0.1667, 0.3333, 0.3983], ["Si", 0.3333, 0.6667, 0.3983], ["Si", 0.3333, 0.1667, 0.3983], ["Si", 0.5, 0.5, 0.3983], ["Si", 0.6667, 0.8333, 0.3983], ["Si", 0.5, 1.0, 0.3983], ["Si", 0.6667, 0.3333, 0.3983], ["Si", 0.8333, 0.6667, 0.3983], ["Si", 0.8333, 0.1667, 0.3983], ["C", 0.1667, 0.6667, 0.3838], ["C", 0.3333, 0.0, 0.3838], ["C", 0.1667, 0.1667, 0.3838], ["C", 0.3333, 0.5, 0.3838], ["C", 0.5, 0.8333, 0.3838], ["C", 0.5, 0.3333, 0.3838], ["C", 0.6667, 0.6667, 0.3838], ["C", 0.8333, 0.0, 0.3838], ["C", 0.6667, 0.1667, 0.3838], ["C", 0.8333, 0.5, 0.3838], ["C", 0.0, 0.8333, 0.3838], ["C", 0.0, 0.3333, 0.3838], ["H", 0.1667, 0.6667, 0.3592], ["H", 0.3333, 0.0, 0.3592], ["H", 0.1667, 0.1667, 0.3592], ["H", 0.3333, 0.5, 0.3592], ["H", 0.5, 0.8333, 0.3592], ["H", 0.5, 0.3333, 0.3592], ["H", 0.6667, 0.6667, 0.3592], ["H", 0.8333, 0.0, 0.3592], ["H", 0.6667, 0.1667, 0.3592], ["H", 0.8333, 0.5, 0.3592], ["H", 0.0, 0.8333, 0.3592], ["H", 0.0, 0.3333, 0.3592], ["Si", 0.9989, 0.4998, 0.0007], ["Si", 0.1645, 0.8292, 0.9994], ["Si", 0.0038, 0.0076, 0.9995], ["Si", 0.1729, 0.3361, 0.9994], ["Si", 0.3327, 0.6658, 0.0018], ["Si", 0.3317, 0.1665, 0.9979], ["Si", 0.5036, 0.5047, 0.9994], ["Si", 0.6725, 0.833, 1.0], ["Si", 0.5001, 0.9982, 0.9996], ["Si", 0.6657, 0.3304, 0.9995], ["Si", 0.8364, 0.6651, 0.0011], ["Si", 0.8329, 0.1703, 0.9998], ["C", 0.1664, 0.6661, 0.0152], ["C", 0.3324, 0.9994, 0.0129], ["C", 0.1694, 0.1692, 0.0144], ["C", 0.3363, 0.5012, 0.0146], ["C", 0.5034, 0.8327, 0.0139], ["C", 0.4995, 0.3341, 0.0126], ["C", 0.6701, 0.6671, 0.0145], ["C", 0.8349, 0.0031, 0.0139], ["C", 0.6657, 0.1653, 0.0145], ["C", 0.8319, 0.4975, 0.0151], ["C", 0.0017, 0.8368, 0.0133], ["C", 0.0032, 0.3339, 0.0134], ["Si", 0.1664, 0.6666, 0.0581], ["Si", 0.3328, 0.0, 0.0571], ["Si", 0.1672, 0.1671, 0.0577], ["Si", 0.3337, 0.4997, 0.058], ["Si", 0.5011, 0.8334, 0.0577], ["Si", 0.4996, 0.3333, 0.057], ["Si", 0.667, 0.6664, 0.0579], ["Si", 0.8335, 0.0006, 0.0576], ["Si", 0.6663, 0.1662, 0.0577], ["Si", 0.8325, 0.4991, 0.058], ["Si", 0.0007, 0.8344, 0.0575], ["Si", 0.0007, 0.3332, 0.0575], ["C", 0.1667, 0.5, 0.0722], ["C", 0.3333, 0.8333, 0.0722], ["C", 0.1667, 1.0, 0.0722], ["C", 0.3333, 0.3333, 0.0722], ["C", 0.5, 0.6667, 0.0722], ["C", 0.5, 0.1667, 0.0722], ["C", 0.6667, 0.5, 0.0722], ["C", 0.8333, 0.8333, 0.0722], ["C", 0.6667, 1.0, 0.0722], ["C", 0.8333, 0.3333, 0.0722], ["C", 0.0, 0.6667, 0.0722], ["C", 0.0, 0.1667, 0.0722], ["Si", 0.1667, 0.5, 0.1157], ["Si", 0.3333, 0.8333, 0.1157], ["Si", 0.1667, 1.0, 0.1157], ["Si", 0.3333, 0.3333, 0.1157], ["Si", 0.5, 0.6667, 0.1157], ["Si", 0.5, 0.1667, 0.1157], ["Si", 0.6667, 0.5, 0.1157], ["Si", 0.8333, 0.8333, 0.1157], ["Si", 0.6667, 1.0, 0.1157], ["Si", 0.8333, 0.3333, 0.1157], ["Si", 0.0, 0.6667, 0.1157], ["Si", 0.0, 0.1667, 0.1157], ["C", 0.1667, 0.6667, 0.1302], ["C", 0.3333, 0.0, 0.1302], ["C", 0.1667, 0.1667, 0.1302], ["C", 0.3333, 0.5, 0.1302], ["C", 0.5, 0.8333, 0.1302], ["C", 0.5, 0.3333, 0.1302], ["C", 0.6667, 0.6667, 0.1302], ["C", 0.8333, 0.0, 0.1302], ["C", 0.6667, 0.1667, 0.1302], ["C", 0.8333, 0.5, 0.1302], ["C", 0.0, 0.8333, 0.1302], ["C", 0.0, 0.3333, 0.1302], ["Si", 0.1667, 0.6667, 0.1736], ["Si", 0.3333, 0.0, 0.1736], ["Si", 0.1667, 0.1667, 0.1736], ["Si", 0.3333, 0.5, 0.1736], ["Si", 0.5, 0.8333, 0.1736], ["Si", 0.5, 0.3333, 0.1736], ["Si", 0.6667, 0.6667, 0.1736], ["Si", 0.8333, 0.0, 0.1736], ["Si", 0.6667, 0.1667, 0.1736], ["Si", 0.8333, 0.5, 0.1736], ["Si", 0.0, 0.8333, 0.1736], ["Si", 0.0, 0.3333, 0.1736], ["C", 1.0, 0.5, 0.1879], ["C", 0.1667, 0.8333, 0.1879], ["C", 0.0, 0.0, 0.1879], ["C", 0.1667, 0.3333, 0.1879], ["C", 0.3333, 0.6667, 0.1879], ["C", 0.3333, 0.1667, 0.1879], ["C", 0.5, 0.5, 0.1879], ["C", 0.6667, 0.8333, 0.1879], ["C", 0.5, 1.0, 0.1879], ["C", 0.6667, 0.3333, 0.1879], ["C", 0.8333, 0.6667, 0.1879], ["C", 0.8333, 0.1667, 0.1879], ["Si", 1.0, 0.5, 0.2314], ["Si", 0.1667, 0.8333, 0.2314], ["Si", 0.0, 0.0, 0.2314], ["Si", 0.1667, 0.3333, 0.2314], ["Si", 0.3333, 0.6667, 0.2314], ["Si", 0.3333, 0.1667, 0.2314], ["Si", 0.5, 0.5, 0.2314], ["Si", 0.6667, 0.8333, 0.2314], ["Si", 0.5, 1.0, 0.2314], ["Si", 0.6667, 0.3333, 0.2314], ["Si", 0.8333, 0.6667, 0.2314], ["Si", 0.8333, 0.1667, 0.2314], ["C", 0.1667, 0.6667, 0.2459], ["C", 0.3333, 0.0, 0.2459], ["C", 0.1667, 0.1667, 0.2459], ["C", 0.3333, 0.5, 0.2459], ["C", 0.5, 0.8333, 0.2459], ["C", 0.5, 0.3333, 0.2459], ["C", 0.6667, 0.6667, 0.2459], ["C", 0.8333, 0.0, 0.2459], ["C", 0.6667, 0.1667, 0.2459], ["C", 0.8333, 0.5, 0.2459], ["C", 0.0, 0.8333, 0.2459], ["C", 0.0, 0.3333, 0.2459], ["H", 0.1667, 0.6667, 0.2705], ["H", 0.3333, 0.0, 0.2705], ["H", 0.1667, 0.1667, 0.2705], ["H", 0.3333, 0.5, 0.2705], ["H", 0.5, 0.8333, 0.2705], ["H", 0.5, 0.3333, 0.2705], ["H", 0.6667, 0.6667, 0.2705], ["H", 0.8333, 0.0, 0.2705], ["H", 0.6667, 0.1667, 0.2705], ["H", 0.8333, 0.5, 0.2705], ["H", 0.0, 0.8333, 0.2705], ["H", 0.0, 0.3333, 0.2705], ["O", 0.4504, 0.7564, 0.9116], ["O", 0.5337, 0.5491, 0.9022], ["Zr", 0.9443, 0.1179, 0.7534], ["Zr", 0.4987, 0.2995, 0.6947], ["O", 0.2755, 0.1773, 0.8072], ["Zr", 0.1135, 0.9572, 0.8066], ["O", 0.1992, 0.3464, 0.9613], ["O", 0.9231, 0.4047, 0.9062], ["O", 0.924, 0.7639, 0.9055], ["O", 0.9394, 0.8222, 0.8321], ["O", 0.4664, 0.4236, 0.8396], ["O", 0.1146, 0.2254, 0.7258], ["O", 0.6162, 0.6685, 0.7269], ["O", 0.8716, 0.1964, 0.6699], ["Zr", 0.5954, 0.5031, 0.7593], ["O", 0.9877, 0.5012, 0.9638], ["O", 0.6575, 0.8168, 0.6665], ["O", 0.61, 0.675, 0.7884], ["O", 0.3198, 0.106, 0.7222], ["O", 0.0396, 0.2301, 0.7918], ["Zr", 0.2822, 0.2281, 0.7561], ["Zr", 0.371, 0.5503, 0.9302], ["O", 0.3269, 0.6625, 0.964], ["Zr", 0.1879, 0.6561, 0.7524], ["Zr", 0.3302, 0.8331, 0.935], ["O", 0.3611, 0.707, 0.789], ["O", 0.378, 0.4316, 0.778], ["O", 0.0843, 0.0201, 0.7637], ["Zr", 0.1004, 0.4677, 0.8749], ["O", 0.4185, 0.3983, 0.723], ["Zr", 0.7165, 0.666, 0.9287], ["O", 0.0085, 0.0371, 0.9617], ["O", 0.8718, 0.2512, 0.7363], ["O", 0.3133, 0.1659, 0.9602], ["O", 0.821, 0.6608, 0.666], ["Zr", 0.6813, 0.2478, 0.7562], ["Zr", 0.879, 0.4599, 0.8135], ["O", 0.979, 0.4947, 0.668], ["O", 0.3057, 0.2093, 0.8821], ["O", 0.7691, 0.497, 0.8481], ["Zr", 0.7871, 0.8057, 0.6967], ["O", 0.5683, 0.2319, 0.8884], ["Zr", 0.8239, 0.0152, 0.9344], ["Zr", 0.4183, 0.5683, 0.813], ["O", 0.0503, 0.5523, 0.7861], ["O", 0.2088, 0.847, 0.7924], ["Zr", 0.1401, 0.9451, 0.7005], ["O", 0.9947, 0.5374, 0.7239], ["Zr", 0.4492, 0.9658, 0.7144], ["O", 0.4705, 0.9711, 0.8584], ["O", 0.1422, 0.6355, 0.8474], ["O", 0.6973, 0.0702, 0.9079], ["Zr", 0.1882, 0.1937, 0.9295], ["Zr", 0.5999, 0.4273, 0.8731], ["Zr", 0.7231, 0.2693, 0.9228], ["O", 0.6976, 0.8325, 0.9617], ["Zr", 0.9235, 0.91, 0.8702], ["O", 0.2194, 0.515, 0.7254], ["Zr", 0.4029, 0.578, 0.7005], ["O", 0.4835, 0.9826, 0.6689], ["O", 0.843, 0.6611, 0.9635], ["O", 0.5125, 0.5309, 0.9613], ["O", 0.5684, 0.0161, 0.7568], ["O", 0.4524, 0.7775, 0.7259], ["O", 0.9865, 0.9707, 0.671], ["O", 0.0583, 0.1033, 0.8449], ["O", 0.175, 0.3658, 0.6688], ["O", 0.4917, 0.4882, 0.6677], ["O", 0.7523, 0.4689, 0.7799], ["Ti", 0.3721, 0.0661, 0.8761], ["O", 0.1648, 0.6495, 0.9098], ["O", 0.661, 0.3133, 0.9624], ["O", 0.7426, 0.492, 0.9143], ["O", 0.4888, 0.9815, 0.9621], ["O", 0.456, 0.7287, 0.8455], ["O", 0.7055, 0.4689, 0.7204], ["O", 0.8254, 0.1719, 0.9616], ["O", 0.7782, 0.9924, 0.7878], ["O", 0.1567, 0.8049, 0.9615], ["O", 0.5019, 0.2763, 0.7633], ["O", 0.2164, 0.3949, 0.9047], ["Zr", 0.6137, 0.8399, 0.7601], ["Zr", 0.0206, 0.3548, 0.6995], ["O", 0.9453, 0.7639, 0.7154], ["O", 0.7718, 0.2452, 0.7999], ["O", 0.9998, 0.0818, 0.9058], ["O", 0.3001, 0.9747, 0.9103], ["Zr", 0.883, 0.149, 0.8215], ["Ti", 0.2544, 0.262, 0.8427], ["Ti", 0.8774, 0.5648, 0.6988], ["O", 0.5897, 0.1847, 0.7138], ["O", 0.2321, 0.8353, 0.7261], ["O", 0.3309, 0.1601, 0.6666], ["O", 0.6701, 0.3576, 0.6659], ["Zr", 0.3039, 0.8041, 0.8279], ["O", 0.7871, 0.9414, 0.7293], ["O", 0.7756, 0.9676, 0.8517], ["O", 0.345, 0.6628, 0.6669], ["Zr", 0.9746, 0.6107, 0.9282], ["O", 0.9378, 0.3373, 0.8469], ["Zr", 0.5875, 0.8828, 0.8755], ["O", 0.2348, 0.9573, 0.8471], ["O", 0.7371, 0.8403, 0.9021], ["O", 0.2249, 0.4178, 0.8408], ["O", 0.1651, 0.8423, 0.6666]]}, "definitions": "The barrier for holes is the channel's valence edge less the insulator's, and that for electrons is the insulator's conduction edge less the channel's. By our own rule, the glass's valence edge passes over one filled level for every 20 anions, which in oxides usually puts it 0.2 to 0.7 eV under the highest, and with nitrogen can put it further. Its conduction edge passes over up to as many empty levels that are spread over fewer than ten atoms.", "run_times": ["r²SCAN and HSE06 on the channel's crystal (8 atoms): 8 s on 16 vCPUs (Intel Xeon).", "melt, quench and vibrations of the glass with PET-MAD, 6 runs (99 atoms): 1,673 to 2,534 s each on 4 vCPUs (AMD EPYC, Intel Xeon).", "r²SCAN relaxation of the glass in the DFT code, 6 runs (99 atoms): 88 to 442 s each on 16 vCPUs (AMD EPYC, Intel Xeon).", "levels of the glass in the DFT code, once with HSE06 and twice with dielectric-dependent PBE0, 6 runs (99 atoms): 208 to 513 s each on 16 vCPUs (AMD EPYC, Intel Xeon).", "melt and quench of the insulator on the channel with PET-MAD, 10 runs (273 atoms): 1,395 to 2,057 s each on 16 vCPUs (AMD EPYC).", "r²SCAN relaxation of the stack in the DFT code, 10 runs (369 atoms): 196 to 669 s each on 16 vCPUs (Intel Xeon)."]}